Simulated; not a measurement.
{"formula": "C5H9EuN2O8", "space_group": "C222_1", "property": "relaxed structure and formation energy", "method": {"name": "r²SCAN+rVV10", "program": "dft", "known_error": "On molecular and organic crystals with hydrogen in our tests, none with a Hubbard U, it put 14 formation energies 0.1 eV per atom below their measured enthalpies, and made volumes 5% too small, on average."}, "notes": ["The hull is built from a list of measured and predicted phases of these elements, in the same method. Most of those were relaxed by a learned potential and then loosely by DFT, which in a few left the potential's cell as it was.", "The formation energy leaves out zero-point energy, which matters with so much hydrogen, and in our tests those of compounds rich in N–H bonds lay 0.06 to 0.19 eV per atom below their measured enthalpies.", "An organic compound can lie far above the hull and still keep, since its bonds change only over high barriers.", "The groups are judged by their atoms' distances, and leave out bonds to metals.", "A label such as H1 counts that element's sites, in the structure's order.", "Another structure of this formula may hold other molecules, as an isomer does, and then isn't a form of the same compound.", "r²SCAN puts Eu's filled 4f levels too high, which narrows the gap of a compound of divalent Eu or closes it, and its volume can be 5% too small. It also binds trivalent Eu too weakly, by about 0.6 eV for each Eu atom beyond its usual error, in our test against measurement.", "Beside the open 4f shell of trivalent Ce, Eu or Yb, the gap in r²SCAN+rVV10 usually opens at the 4f levels, and was 4 to 8 times too narrow in our tests on five oxides.", "r²SCAN+rVV10 can choose the wrong magnetic order, or give one to a crystal that really has none."], "caution": "Some of these results are doubtful; see the notes after them.", "values": {"formation_energy_eV_per_atom": -1.017, "energy_above_hull_meV_per_atom": 131, "cohesive_energy_eV_per_atom": 4.79, "band_gap_eV": 0.77, "gap_is_direct": false, "least_direct_gap_eV": 0.78, "density_g_per_cm3": 2.36, "volume_Å3_per_atom": 10.62, "magnetic_order": "ferromagnetic", "kind_of_order_is_decided_in_this_method": false, "net_moment_μB_per_formula_unit": 6.0, "covalent_groups_of_non_metals_per_formula_unit": {"CH5N2": 1, "CHO2": 4}, "dimensions_of_bonding": 3, "is_polar": false, "nearest_neighbours_Å": {"N–H": 1.02, "H–C": 1.09, "C–O": 1.25, "Eu–O": 2.33}, "neighbours": {"N": "2 H at 1.02 Å (120° apart) and 1 C at 1.31 Å", "H1, H2, H3 and H5": "1 C at 1.09 to 1.11 Å", "H4 and H6": "1 N at 1.02 Å, facing 1 O at 2.01 to 2.12 Å (N–H···O 155 to 156°)", "Eu": "8 O at 2.33 to 2.45 Å [EuO₈ square antiprism]", "C1, C3 and C4": "1 H at 1.10 to 1.11 Å and 2 O at 1.25 to 1.26 Å (O–C–O 123 to 124°)", "C2": "1 H at 1.09 Å and 2 N at 1.31 Å (N–C–N 125°)", "O1, O2, O3 and O4": "1 C at 1.25 to 1.26 Å and 1 Eu at 2.33 to 2.45 Å"}, "lowest_mixture_of_other_formulas": [{"formula": "NH4HCO3", "space_group": "Pccn", "share_of_atoms": 0.6, "formation_energy_eV_per_atom": -0.965, "structure_is_from": "the Materials Project"}, {"formula": "EuCO3", "space_group": "Pnma", "share_of_atoms": 0.2, "formation_energy_eV_per_atom": -2.442, "structure_is_from": "the Materials Project"}, {"formula": "NH4CH2O2N", "space_group": "Ibam", "share_of_atoms": 0.11, "formation_energy_eV_per_atom": -0.731, "structure_is_from": "the Materials Project"}, {"formula": "C", "share_of_atoms": 0.09}], "energy_above_that_mixture_meV_per_atom": 131}, "measured": ["Measured at an unlisted temperature: a = 6.743 Å, b = 18.653 Å and c = 8.546 Å (Ma et al., Journal of Solid State Chemistry, 2013; COD 1562660). The relaxed volume is 1.2% smaller. In the measured cell, the relaxed fractional coordinates put every atom but H within 0.12 Å of its measured place, and every H within 0.29 Å. A measured place of H is often rough, above all where it was found with X-rays, which hardly see H and put it too near the atom that it is bonded to.", "Measured: volume 10.75 Å³/atom (296 K, diffraction)."], "structure": {"cell": {"a": 6.692, "b": 18.586, "c": 8.54}, "sites": [["N", "8c", 0.1391, 0.0591, 0.3315], ["H", "4a", 0.2608, 0, 0], ["H", "4b", 0, 0.1502, 0.25], ["H", "4b", 0, 0.8111, 0.25], ["H", "8c", 0.1578, 0.0047, 0.3268], ["H", "8c", 0.2042, 0.214, 0.0471], ["H", "8c", 0.2345, 0.09, 0.3963], ["Eu", "4b", 0, 0.3564, 0.25], ["C", "4a", 0.426, 0, 0], ["C", "4b", 0, 0.0916, 0.25], ["C", "4b", 0, 0.8705, 0.25], ["C", "8c", 0.2348, 0.26, 0.9682], ["O", "8c", 0.0158, 0.4522, 0.0753], ["O", "8c", 0.1613, 0.0979, 0.7806], ["O", "8c", 0.1772, 0.321, 0.0116], ["O", "8c", 0.1749, 0.2521, 0.3422]], "relaxed_in": "r²SCAN+rVV10", "before_relaxation": {"source": "a measured one from the Crystallography Open Database", "space_group": "C222_1", "cell": {"a": 6.743, "b": 18.653, "c": 8.546}, "sites": [["N", "8c", 0.1359, 0.0626, 0.3302], ["H", "4a", 0.2903, 0, 0], ["H", "4b", 0, 0.1448, 0.25], ["H", "4b", 0, 0.8262, 0.25], ["H", "8c", 0.1399, 0.0166, 0.3326], ["H", "8c", 0.21, 0.2197, 0.0415], ["H", "8c", 0.2223, 0.0872, 0.3812], ["Eu", "4b", 0, 0.3575, 0.25], ["C", "4a", 0.4282, 0, 0], ["C", "4b", 0, 0.095, 0.25], ["C", "4b", 0, 0.8761, 0.25], ["C", "8c", 0.2331, 0.2576, 0.9732], ["O", "8c", 0.0121, 0.4508, 0.0679], ["O", "8c", 0.1629, 0.0933, 0.7715], ["O", "8c", 0.1772, 0.3172, 0.0156], ["O", "8c", 0.1818, 0.257, 0.347]]}}, "notes_on_the_results": {"notes": ["DFT reaches this structure both by itself and after a learned potential has taken the relaxation's first steps. No distortion of lower symmetry was looked for, except any that an order of spins or orbitals brings, so the crystal may be unstable against one.", "The lowest orders that were compared lie within 1 meV per magnetic atom of each other, so in this method the crystal would order only below about 10 K, if at all, unless other pairs of spins couple more strongly.", "The formation energy is relative to N₂ molecules, H₂ molecules, distorted bcc Eu (antiferromagnetic in r²SCAN+rVV10), graphite and O₂ molecules.", "Another structure of this formula, a measured one (COD 4512645) in space group C2, lies 3 meV per atom above the crystal, which counts as a tie, and its volume is about 5% smaller.", "The relaxed crystal is itself among the listed phases, and the Materials Project or the COD lists a sample in its space group.", "Its Eu has a moment of about 6 μB, which marks it as trivalent, or nearly so. The real trivalent ion has no moment in its ground state, since its orbital moment, which is left out here, cancels its spin. r²SCAN+rVV10 also puts its one empty majority-spin 4f level at or just above the Fermi level, which closes any real gap or makes it far too narrow.", "The magnetic order is undecided, since the lowest states are too close to rank with confidence.", "The band gap is indirect, from a point near k = (0, 1, 0.25) to a point near k = (0.3, 1, 0). Both edges of the gap belong to the majority spin. The least direct gap within one spin lies at a point near k = (0.2, 1, 0). Here k is in the reciprocal axes of the conventional cell."]}, "run_times": {"relaxation_and_ground_state": ["The learned potential PET-OMat, first guess at the structure, which DFT may not use (50 atoms): 18 s on 4 vCPUs (AMD EPYC).", "r²SCAN+rVV10 single point, 27 runs (spin-polarised): from 35 s (50 atoms, 48 k-points, light settings) to 5.2 min (100 atoms, 24 k-points, light settings) on 16 vCPUs, summing to 51 min.", "r²SCAN+rVV10 single point (100 atoms, 24 k-points, spin-polarised, light settings): 39 min on 32 vCPUs (AMD EPYC).", "r²SCAN+rVV10 relaxation, 10 runs (spin-polarised): from 2.2 min (50 atoms, 72 k-points, 2 steps) to 27 min (50 atoms, 48 k-points, 27 steps) on 16 vCPUs (AMD EPYC), summing to 83 min.", "r²SCAN+rVV10 relaxation (100 atoms, 3×3×3 k-mesh, spin-polarised, 29 steps): 2.6 h on 32 vCPUs (AMD EPYC).", "r²SCAN+rVV10 single point, with its SCF unconverged (100 atoms, 24 k-points, spin-polarised, light settings): 10 min on 16 vCPUs (AMD EPYC).", "r²SCAN+rVV10 relaxation, with its SCF unconverged (100 atoms, 3×3×3 k-mesh, spin-polarised, 1 step): 23 min on 16 vCPUs (Intel Xeon).", "r²SCAN+rVV10 single point with band energies, 2 runs (50 atoms, 72 k-points, spin-polarised): 2.3 min (bands at 30 k-points) and 4.0 min (bands at 72 k-points) on 16 vCPUs.", "Together these used 150 vCPU-hours."]}}